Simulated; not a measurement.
{"fragment": "SiCH3", "formula": "SiCH3", "face": "Co(0001)", "about": "Part of a network of reactions for the thermal atomic layer deposition of Co on itself. The slab was cut from the crystal at rev-vdW-DF2's lattice (a = 2.478, c = 4.003 Å), and is 6.0 Å thick, with its lowest 50% of atoms held. It's a magnet in rev-vdW-DF2, with up to 1.7 μB on an atom, and the learned potentials that proposed its structures take no spin. In rev-vdW-DF2's tests of this slab with Cl, CO and an adatom, a finer k-mesh than the energies' moved an energy of adsorption by up to 0.02 eV (1.2%), a wider cell (where the site was the same) by 0.01 eV (0.7%), and more held layers by 0.02 eV (0.9%), where the percentages are of those energies' mean size. r²SCAN+rVV10 makes the clean slab a stronger magnet than rev-vdW-DF2 does (1.80 μB an atom against 1.67), and can stand apart on it: counted from CH₄ and H₂, it puts a C atom 0.67 eV higher, against at most 0.13 on the pure metals without spin.", "method": "Plane-wave PAW DFT. rev-vdW-DF2 made the structures and vibrations, from starts that learned potentials proposed, and r²SCAN+rVV10, optB88-vdW and RPBE are single points on those structures. optB88-vdW is close kin to rev-vdW-DF2, so their agreement shows little, and RPBE has no dispersion, so it binds large fragments too weakly. A star marks what is adsorbed. Each fragment is alone in its cell on a clean face, where a film that grows is crowded and rough. Energies are electronic, with no zero-point energy unless they say so. The slab is Co64, with its lowest 32 atoms held, in a cell of 0.85 nm² by 22.5 Å, with a dipole correction. Its k-mesh is 2×2 shifted for structures and 3×3 shifted for energies, which are extrapolated from a Gaussian smearing of 0.2 eV. Each energy had a search for lower electronic states. rev-vdW-DF2's also tested for a magnet, and the other methods have spin only where it found one. Free molecules and solids were relaxed in rev-vdW-DF2 too, in cells and meshes of their own, and each method has one cutoff for them and the slab. Atoms count as bonded within 1.22 times the sum of their covalent radii plus 0.1 Å, and hollows of different stacking aren't told apart. Wavenumbers are with the slab held still, so by the reduced mass the stretch of a bond to one of its atoms is too low, by up to about half where that atom is much the lighter.", "search": "The learned potential PET-MAD relaxed 40 starts, which were made by docking it at random sites. It then tried 16 changes to the lowest. Another learned potential relaxed 96 more starts. DFT relaxed 2 of the proposed structures.", "known_errors": ["Against 9 binding energies of H, O and small molecules on Ru, Rh and Ir, derived from measurements, the mean absolute error was 0.33 eV (29% of the mean size) in rev-vdW-DF2, 0.49 (43%) in r²SCAN+rVV10, 0.33 (29%) in optB88-vdW and 0.29 (25%) in RPBE. In rev-vdW-DF2, all of them were too strong. RPBE's error is mostly that of NH₃ and two alkanes, which it binds too weakly or not at all. In rev-vdW-DF2, 7 differences between them of over 0.2 eV (0.61 on average) were 25% off, and 100% had the right sign. So rev-vdW-DF2 missed our pass mark (0.2 eV and 25%, with differences under 50% off and 85% right in sign). Trends between faces are barely tested. No measured case had a halogen, a precursor or a large ligand, or was on Mo or a compound.", "A random 75 early fragments were searched again, about three times as hard and from another seed. In rev-vdW-DF2 that found a state over 0.1 eV lower (3% of a mean formation energy) in 6 of them, by at most 0.8 eV. The larger ones among them had had about 50 to 65 starts on PET-MAD, where later ones have 112."], "first_starts_that_became_something_else_on_PET-MAD": {"SiCH2* + H*": 1, "CH2* + H* + Si*": 1}, "formation_energy_eV": {"reaction": "CH4(g) + SiH4(g) → SiCH3* + 2.5 H2(g)", "rev-vdW-DF2": -0.94, "r²SCAN+rVV10": -0.66, "optB88-vdW": -0.83, "RPBE": -0.31, "range": "0.63 eV, 92% of their mean size (0.28 eV without RPBE)", "signs": "agree"}, "in_rev-vdW-DF2": {"bonded": "Si to 3 Co", "bonds_to_the_slab_Å": {"Si5–Co(s)": [2.23, 2.23, 2.23]}, "own_bonds_Å": {"C1–H2": 1.1, "C1–H3": 1.1, "C1–H4": 1.1, "C1–Si5": 1.87}, "bader_charge_e": 0.44, "bader_charges_e": {"C1": -0.74, "H2": 0.04, "H3": 0.04, "H4": 0.04, "Si5": 1.06}, "work_function_eV": {"clean": 5.21, "with_it": 4.55}, "d_band_centre_of_the_bonded_atoms_when_clean_eV": -1.39, "moment_of_the_cell_μB": {"clean": 106.89, "with_it": 105.25}, "largest_move_of_a_slab_atom_Å": 0.07, "wavenumbers_cm-1": "66 87 94 172 173 289 713 715 716 1210 1388 1389 2941 3026 3027", "poses_and_their_eV_above_it_on_the_structures_mesh": [["Si to 3 Co", 0.0], ["Si to 3 Co", 0.04]], "structure_Å": "C1 0.00 0.00 3.54; H2 0.92 0.48 3.91; H3 -0.05 -1.03 3.92; H4 -0.87 0.56 3.91; Si5 0.00 0.00 1.67; Co(s) -1.29 -0.75 0.01; Co(s) 0.01 1.49 0.01; Co(s) 1.30 -0.75 0.01"}, "run_times": ["a search for a fragment's poses with the learned potential PET-MAD (69 atoms): 149 s on 16 vCPUs (AMD EPYC).", "relaxations with a learned potential, and not DFT (69 atoms): 12 s on one shared H100.", "rev-vdW-DF2 relaxation of a slab, 3 runs (64 to 69 atoms): 82 to 845 s each on 16 vCPUs (AMD EPYC, Intel Xeon).", "rev-vdW-DF2 single point on a slab, with a search for lower electronic states, 3 runs (64 to 69 atoms): 138 to 530 s each on 16 vCPUs (Intel Xeon).", "r²SCAN+rVV10 single point on a slab, with a search for lower electronic states, 2 runs (64 to 69 atoms): 241 to 390 s each on 16 vCPUs (AMD EPYC).", "optB88-vdW single point on a slab, with a search for lower electronic states, 2 runs (64 to 69 atoms): 256 to 277 s each on 16 vCPUs (AMD EPYC, Intel Xeon).", "RPBE single point on a slab, with a search for lower electronic states, 2 runs (64 to 69 atoms): 124 to 224 s each on 16 vCPUs (AMD EPYC, Intel Xeon).", "rev-vdW-DF2 force constants of an adsorbate by finite differences in the DFT code (69 atoms): 1,395 s on 16 vCPUs (Intel Xeon)."]}